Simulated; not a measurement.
{"material": "amorphous Hf₀.₆La₀.₄O₁.₅₄N₀.₁₇ on GaAs", "family": "amorphous insulators on silicon, germanium and other cubic channels", "design": {"channel": "GaAs", "host": "Hf", "guest": "La", "share": 0.4, "nitrogen": 0.1}, "what": "band alignment of amorphous Hf₀.₆La₀.₄O₁.₅₄N₀.₁₇ and GaAs(001), as the mean of 10 stacks", "method": "A stack is periodic, with two abrupt interfaces on GaAs(001), and has no native oxide, interlayer, hydrogen or fixed charge. Both of the channel's faces end in Ga. The insulator has just enough extra anions to take the electrons of the faces' cut bonds. The insulator was melted and quenched between the faces by the learned potential PET-MAD, with every mass set to 25 u, under restraints that keep the channel whole, its back bonds free of anions, the anions apart and the film unpolarised. Then r²SCAN relaxed it for up to about eight steps at one k-point, with the channel's inner planes held, and lined up the two sides by the potentials at their atoms. The insulator's edges are medians over 6 cells of the glass alone, which PET-MAD quenched and r²SCAN relaxed. They are from PBE0 with 1/ε∞ of exact exchange, in one snapshot of PET-MAD's zero-point and 300 K vibrations. The channel's edges are HSE06's at r²SCAN's lattice, with the valence edge raised as spin–orbit coupling raises r²SCAN's. The code is our DFT code, but for the channel's lattice and spin–orbit shift and the glass's ε∞, which are VASP's. The optical permittivity is from r²SCAN in VASP.", "check_against_measurements": {"summary": "This method failed its check, against internal photoemission from one group on 12 channels and photoemission from seven groups on silicon. Between channels, a change in the insulator's conduction edge over the channel's valence edge was 0.68 eV off (root mean square), where 0.5 was allowed and predicting no change gives 0.70. A change of insulator was 0.69 eV off for electrons, against 0.64, and 0.87 for holes, against 0.92. Without silica, both were about twice as far off as predicting no change. Against internal photoemission, the conduction edges of insulators other than silica lay 0.5 eV too low on silicon, on average, and 0.5 eV too high on germanium. Barriers for holes were 0.7 eV too high on average, and Al₂O₃'s and HfO₂'s on silicon 0.9 to 2.3 eV too high. Nine of the alloy channels weren't compared, SiGe among them. The channel's gap, which the barrier for electrons subtracts, is unchecked, as are the density, the permittivity and the bonds.", "properties": {}}, "caveats": ["The potential feels no long-range field, and it sets where the ions near the interface end up, and so the interface's dipole. Melting eight pairs again in r²SCAN moved their mean barriers by up to 0.7 eV, and the standard errors leave that out.", "A stack has a gap if r²SCAN gives it over 0.3 eV at its one k-point. The others are averaged in, and the mean is unsound if they are the majority.", "By our own rule, a cell is partly crystallised if its cations' strongest Bragg peak is over half a perfect crystal's. Glassy ones have 0.15 to 0.4 of it, and some lie between.", "The hybrid's gaps of these glasses can miss those of real films by about 2 eV either way. Silica's is 9.9 eV against a measured 8.9 (Afanas'ev and Stesmans, 2000)."], "percent_of_stacks_with_a_gap": 90.0, "channel_gap_ev": 1.231, "values": {"electron_barrier_ev": 1.958, "hole_barrier_ev": 1.652, "insulator_gap_ev": 4.841, "density_g_cm3": 7.912, "optical_permittivity": 4.41}, "standard_errors_of_sampling": {"electron_barrier_ev": 0.057, "hole_barrier_ev": 0.098, "insulator_gap_ev": 0.111, "density_g_cm3": 0.059, "optical_permittivity": 0.027}, "standard_deviation_between_stacks_ev": 0.126, "with_the_glass_edges_from": {"r2scan": {"electron_barrier_ev": 1.457, "hole_barrier_ev": 1.0}, "hse06": {"electron_barrier_ev": 1.799, "hole_barrier_ev": 1.52}, "dielectric_dependent_pbe0_at_rest": {"electron_barrier_ev": 2.081, "hole_barrier_ev": 1.8}}, "partly_crystallised_but_counted_with_the_rest": {"stacks": "0 of 10", "cells_of_the_glass": "0 of 6"}, "definitions": "The barrier for holes is the channel's valence edge less the insulator's, and that for electrons is the insulator's conduction edge less the channel's. By our own rule, the glass's valence edge passes over one filled level for every 20 anions, which in oxides usually puts it 0.2 to 0.7 eV under the highest, and with nitrogen can put it further. Its conduction edge passes over up to as many empty levels that are spread over fewer than ten atoms.", "run_times": ["r²SCAN and HSE06 on the channel's crystal in our DFT code (8 atoms): 46 s on 16 vCPUs (Intel Xeon).", "melt, quench and vibrations of the glass with PET-MAD, 6 runs (95 atoms): 2,082 to 2,188 s each on 4 vCPUs (AMD EPYC).", "r²SCAN relaxation of the glass in our DFT code, 6 runs (95 atoms): 188 to 1,425 s each on 16 vCPUs (AMD EPYC, Intel Xeon).", "levels of the glass in our DFT code, once with HSE06 and twice with dielectric-dependent PBE0, 6 runs (95 atoms): 432 to 1,003 s each on 16 vCPUs (AMD EPYC, Intel Xeon).", "melt and quench of the insulator on the channel with PET-MAD, 10 runs (222 atoms): 527 to 1,521 s each on 16 vCPUs (AMD EPYC, Intel Xeon).", "r²SCAN relaxation of the stack in our DFT code, 10 runs (222 atoms): 292 to 665 s each on 16 vCPUs (AMD EPYC, Intel Xeon)."]}